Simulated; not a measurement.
{"fragment": "TaCp(CO)2", "formula": "TaC7H5O2", "abbreviations": {"Cp": "cyclopentadienyl, C5H5"}, "face": "TaSi₂(10-12)", "about": "Part of a network of reactions for the thermal atomic layer deposition of TaSi2 on itself. The slab was cut from the crystal at rev-vdW-DF2's lattice (a = 4.800, c = 6.586 Å), and is 7.6 Å thick, with its lowest 52% of atoms held and Si outermost. In rev-vdW-DF2 it had the lowest surface energy of 24 endings of 6 low-index faces that aren't polar, each in its smallest cell, at chemical potentials midway between those of the film's equilibria with its two neighbouring solids. In rev-vdW-DF2's tests of this slab with Cl, CO and an adatom, a finer k-mesh than the energies' moved an energy of adsorption by up to 0.009 eV (0.6%), a wider cell (where the site was the same) by 0.01 eV (0.7%), and more held layers by 0.06 eV (3.8%), where the percentages are of those energies' mean size.", "method": "Plane-wave PAW DFT. rev-vdW-DF2 made the structures and vibrations, from starts that learned potentials proposed, and r²SCAN+rVV10, optB88-vdW and RPBE are single points on those structures. optB88-vdW is close kin to rev-vdW-DF2, so their agreement shows little, and RPBE has no dispersion, so it binds large fragments too weakly. A star marks what is adsorbed. Each fragment is alone in its cell on a clean face, where a film that grows is crowded and rough. Energies are electronic, with no zero-point energy unless they say so. The slab is Ta36Si80, with its lowest 60 atoms held, in a cell of 2.04 nm² by 25 Å, with a dipole correction. Its k-mesh is 2×2 shifted for structures and 2×2 shifted for energies, which are extrapolated from a Gaussian smearing of 0.2 eV. Each energy had a search for lower electronic states. rev-vdW-DF2's also tested for a magnet, and the other methods have spin only where it found one. Free molecules and solids were relaxed in rev-vdW-DF2 too, in cells and meshes of their own, and each method has one cutoff for them and the slab. Atoms count as bonded within 1.22 times the sum of their covalent radii plus 0.1 Å, and hollows of different stacking aren't told apart. Wavenumbers are with the slab held still, so by the reduced mass the stretch of a bond to one of its atoms is too low, by up to about half where that atom is much the lighter.", "search": "The learned potential PET-MAD relaxed 112 starts, which were made by docking it at random sites. It then tried 96 changes to the lowest. Another learned potential relaxed 144 more starts. DFT relaxed 4 of the proposed structures.", "known_errors": ["Against 9 binding energies of H, O and small molecules on Ru, Rh and Ir, derived from measurements, the mean absolute error was 0.33 eV (29% of the mean size) in rev-vdW-DF2, 0.49 (43%) in r²SCAN+rVV10, 0.33 (29%) in optB88-vdW and 0.29 (25%) in RPBE. In rev-vdW-DF2, all of them were too strong. RPBE's error is mostly that of NH₃ and two alkanes, which it binds too weakly or not at all. In rev-vdW-DF2, 7 differences between them of over 0.2 eV (0.61 on average) were 25% off, and 100% had the right sign. So rev-vdW-DF2 missed our pass mark (0.2 eV and 25%, with differences under 50% off and 85% right in sign). Trends between faces are barely tested. No measured case had a halogen, a precursor or a large ligand, or was on Mo or a compound.", "In all 26 whole reactions that were checked against tabulated enthalpies (of metal halides, carbonyls and RuO₄), all four methods put the way from the gaseous precursor to the film too far uphill, by a mean 1.6 to 1.9 eV a molecule (47% to 57% of the mean size). Their spread doesn't show this error, and how it's shared among the steps is unknown.", "A random 75 early fragments were searched again, about three times as hard and from another seed. In rev-vdW-DF2 that found a state over 0.1 eV lower (3% of a mean formation energy) in 6 of them, by at most 0.8 eV. The larger ones among them had had about 50 to 65 starts on PET-MAD, where later ones have 112."], "first_starts_that_became_something_else_on_PET-MAD": {"Ta(OCCO)(Cp)*": 2, "TaH(cyclo[CCHCHCHCH])(CO)2*": 2, "TaCp(CO)* + CO*": 2, "TaOCpC(CO)*": 1}, "formation_energy_eV": {"reaction": "Ta(solid) + 7 CH4(g) + 2 H2O(g) → TaCp(CO)2* + 13.5 H2(g)", "rev-vdW-DF2": 6.86, "r²SCAN+rVV10": 7.93, "optB88-vdW": 6.62, "RPBE": 9.19, "range": "2.57 eV, 34% of their mean size (1.31 eV without RPBE)", "signs": "agree"}, "in_rev-vdW-DF2": {"bonded": "Ta to 3 Si and 1 Ta; C to 1 Si and 2 Ta; O to 1 Ta", "bonds_to_the_slab_Å": {"Ta1–Si(s)": [2.54, 2.58, 2.67], "Ta1–Ta(s)": [3.15], "C14–Si(s)": [2.09], "C14–Ta(s)": [2.2, 2.51], "O15–Ta(s)": [2.04]}, "own_bonds_Å": {"Ta1–C2": 2.41, "Ta1–C4": 2.41, "C2–C4": 1.43, "Ta1–C6": 2.42, "C4–C6": 1.42, "Ta1–C8": 2.4, "C6–C8": 1.43, "Ta1–C10": 2.42, "C2–C10": 1.42, "C8–C10": 1.43, "Ta1–C12": 2.07, "C12–O13": 1.17, "Ta1–C14": 2.19, "C14–O15": 1.33}, "bader_charge_e": -0.84, "bader_charges_e": {"Ta1": 1.48, "C2": -0.13, "C4": -0.14, "C6": -0.14, "C8": -0.16, "C10": -0.13, "C12": 0.68, "O13": -1.12, "C14": -0.44, "O15": -1.1}, "work_function_eV": {"clean": 4.95, "with_it": 4.55}, "d_band_centre_of_the_bonded_atoms_when_clean_eV": 0.59, "largest_move_of_a_slab_atom_Å": 1.21, "wavenumbers_cm-1": "60 68 70 74 109 120 127 148 166 303 314 319 333 391 402 425 447 472 524 599 601 799 814 824 829 832 896 906 995 1001 1047 1052 1108 1116 1243 1344 1352 1408 1418 1890 3114 3131 3141 3151 3159", "poses_and_their_eV_above_it_on_the_structures_mesh": [["Ta to 3 Si and 1 Ta; C to 1 Si and 2 Ta; O to 1 Ta", 0.0], ["Ta to 3 Si and 1 Ta", 0.07], ["Ta to 3 Si and 1 Ta; C to 1 Si and 1 Ta", 0.35]], "structure_Å": "Ta1 0.00 0.00 1.46; C2 1.62 -0.10 3.24; H3 2.36 -0.89 3.23; C4 1.76 1.18 2.62; H5 2.63 1.52 2.07; C6 0.56 1.91 2.83; H7 0.37 2.93 2.52; C8 -0.34 1.08 3.58; H9 -1.34 1.35 3.90; C10 0.34 -0.15 3.84; H11 -0.07 -0.99 4.41; C12 -1.45 -1.37 2.01; O13 -2.23 -2.15 2.40; C14 1.73 -0.51 0.22; O15 2.93 -0.88 0.68; Ta(s) 0.87 0.49 -1.53; Si(s) -1.64 -0.57 -0.57; Si(s) 0.40 -2.10 0.01; Si(s) -0.93 1.93 0.08; Ta(s) 3.86 -0.63 -1.11"}, "notes_on_the_results": {"doubts": ["It moves an atom of the slab by 1.21 Å, so it doesn't simply lie on the face as that was cut."]}, "run_times": ["a search for a fragment's poses with the learned potential PET-MAD (131 atoms): 1,040 s on 16 vCPUs (AMD EPYC).", "relaxations with a learned potential, and not DFT (131 atoms): 31 s on one shared H100.", "rev-vdW-DF2 relaxation of a slab, 5 runs (116 to 131 atoms): 125 to 1,934 s each on 16 vCPUs (AMD EPYC, Intel Xeon).", "rev-vdW-DF2 single point on a slab, with a search for lower electronic states, 4 runs (116 to 131 atoms): 76 to 440 s each on 16 vCPUs (AMD EPYC, Intel Xeon).", "r²SCAN+rVV10 single point on a slab, with a search for lower electronic states, 2 runs (116 to 131 atoms): 230 to 307 s each on 16 vCPUs (AMD EPYC).", "optB88-vdW single point on a slab, with a search for lower electronic states, 2 runs (116 to 131 atoms): 67 to 73 s each on 16 vCPUs (AMD EPYC).", "RPBE single point on a slab, with a search for lower electronic states, 2 runs (116 to 131 atoms): 66 to 102 s each on 16 vCPUs (AMD EPYC, Intel Xeon).", "rev-vdW-DF2 force constants of an adsorbate by finite differences in the DFT code, 3 runs (131 atoms): 1,826 to 3,660 s each on 16 vCPUs (AMD EPYC, Intel Xeon)."]}